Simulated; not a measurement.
{"formula": "SrMgAu2", "space_group": "Pnma", "property": "electric field gradients and quadrupole couplings", "method": {"name": "r²SCAN", "program": "dft", "known_error": "These runs use's own PAW data, which differ from the ground state's."}, "notes": ["The gradients are for atoms at rest. Vzz is the tensor's principal value of largest size. A coupling is the size of eQVzz/h, for the isotope's tabulated quadrupole moment Q (Stone, IAEA, INDC(NDS)-0833, 2021). A site's number counts its element's sites in the structure's order.", "Spin–orbit coupling is left out, which can move the gradients at and beside Au. In our tests it moved some heavy elements' by next to nothing, and Bi's in Bi₂Se₃ by over half."], "caution": "Some of these results are doubtful; see the notes after them.", "structure": {"cell": {"a": 7.96, "b": 4.519, "c": 10.93}, "sites": [["Sr", "4c", 0.1492, 0.25, 0.1391], ["Mg", "4c", 0.4738, 0.25, 0.8974], ["Au", "4c", 0.1414, 0.25, 0.8161], ["Au", "4c", 0.2238, 0.25, 0.4365]], "relaxed_in": "r²SCAN", "starting_structure": "a guess, made by putting other elements into another crystal's structure, and relaxing or resizing it with learned potentials"}, "values": {"sites": {"Sr": {"Vzz_1e21_V_per_m2": -0.72, "asymmetry": 0.29, "isotope": "87Sr", "quadrupole_coupling_size_MHz": 5.3, "highest_NQR_line_MHz": 0.878}, "Mg": {"Vzz_1e21_V_per_m2": 0.8, "asymmetry": 0.58, "isotope": "25Mg", "quadrupole_coupling_size_MHz": 3.83, "highest_NQR_line_MHz": 1.09}, "Au1": {"Vzz_1e21_V_per_m2": 21.7, "asymmetry": 0.38, "Vzz_axis": "at 84° to its shortest bond (to Mg)", "isotope": "197Au", "quadrupole_coupling_size_MHz": 287, "highest_NQR_line_MHz": 147}, "Au2": {"Vzz_1e21_V_per_m2": 21.2, "asymmetry": 0.36, "Vzz_axis": "at 81° to its shortest bond (to Mg)", "isotope": "197Au", "quadrupole_coupling_size_MHz": 281, "highest_NQR_line_MHz": 143}}}, "ground_state": {"method": "r²SCAN", "program": "dft", "energy_above_hull_meV_per_atom": 0, "magnetic_order": "none"}, "notes_on_the_results": {"notes": ["By Löwdin's projections in the DFT code, Au1's d orbitals hold 9.76 electrons, and dxy + dx²−y² − (dxz + dyz)/2 − dz² is −0.01, with z along the axis of Vzz; Au2's d orbitals hold 9.78 electrons, and dxy + dx²−y² − (dxz + dyz)/2 − dz² is −0.01, with z along the axis of Vzz. These counts move charge from anions to cations, so they compare only between sites with like neighbours, and to about 0.03 electron. A positive imbalance makes Vzz more positive, but uneven p orbitals, which aren't counted, often outweigh it.", "The gradient at Au1 and Au2 is less sure than the known error says. Those of linear gold(I) were 11 to 38% too small, and those of square-planar gold(III) up to 1.9 mm/s off, most of all where the measured one is near zero.", "At Sr and Mg, a coarser mesh of k-points may change the gradient by up to a quarter, or by 0.04 × 10²¹ V/m² where it is small.", "The remaining notes are on the crystal's structure and ground state.", "Learned potentials relaxed some other structures of this formula and put them higher, and DFT didn't calculate them, so one may still be lower."]}, "run_times": {"this_property": ["r²SCAN single point with electric field gradients (16 atoms, 490 k-points): 2.0 min on 4 vCPUs (Intel Xeon).", "r²SCAN single point with electric field gradients on a coarser k-mesh as a check (16 atoms, 240 k-points): 52 s on 4 vCPUs (Intel Xeon).", "r²SCAN single point (16 atoms, 240 k-points): 31 s on 16 vCPUs (Intel Xeon).", "Together these used 20 vCPU-minutes."]}}